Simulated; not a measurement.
{"formula": "Sc4Mg5Ag", "space_group": "P4/mmm", "property": "electric field gradients and quadrupole couplings", "method": {"name": "r²SCAN", "program": "dft", "known_error": "In our tests on 74 crystals, none a known magnet or with a U, 83 quadrupole couplings lay typically 10% from the measured ones, but small ones can be far off, and in four salts with nearly degenerate d orbitals Fe's Mössbauer splittings were mostly 1.6 to 3 times too large."}, "notes": ["The gradients are for atoms at rest. Vzz is the tensor's principal value of largest size. A coupling is the size of eQVzz/h, for the isotope's tabulated quadrupole moment Q (Stone, IAEA, INDC(NDS)-0833, 2021). A site's number counts its element's sites in the structure's order.", "The gradients are those of the magnetic state, whose order, uneven filling of the orbitals or slight distortion can give a site a gradient or an asymmetry that the structure's symmetry forbids. Where it makes a site's atoms differ, the largest is given. An NQR line leaves out the hyperfine field of that order, which would split it."], "caution": "Some of these results are doubtful; see the notes after them.", "values": {"sites": {"Sc1": {"Vzz_1e21_V_per_m2": 0.4, "asymmetry": 0.0, "Vzz_axis": "along c", "isotope": "45Sc", "quadrupole_coupling_size_MHz": 2.13, "highest_NQR_line_MHz": 0.457}, "Sc2": {"Vzz_1e21_V_per_m2": 0.75, "asymmetry": 0.0, "Vzz_axis": "along c", "isotope": "45Sc", "quadrupole_coupling_size_MHz": 4.01, "highest_NQR_line_MHz": 0.86}, "Mg1": {"Vzz_1e21_V_per_m2": -0.25, "asymmetry": 0.0, "isotope": "25Mg", "quadrupole_coupling_size_MHz": 1.22, "highest_NQR_line_MHz": 0.367}, "Mg2": {"Vzz_1e21_V_per_m2": 0.42, "asymmetry": 0.0, "isotope": "25Mg", "quadrupole_coupling_size_MHz": 2.02, "highest_NQR_line_MHz": 0.605}, "Mg3": {"Vzz_1e21_V_per_m2": -0.17, "asymmetry": 0.0, "isotope": "25Mg", "quadrupole_coupling_size_MHz": 0.808, "highest_NQR_line_MHz": 0.243}, "Ag": {"Vzz_1e21_V_per_m2": -4.5, "asymmetry": 0.0}}}, "structure": {"cell": {"a": 3.491, "c": 18.216}, "sites": [["Sc", "2g", 0, 0, 0.1047], ["Sc", "2g", 0, 0, 0.3074], ["Mg", "1c", 0.5, 0.5, 0], ["Mg", "2h", 0.5, 0.5, 0.2066], ["Mg", "2h", 0.5, 0.5, 0.4162], ["Ag", "1b", 0, 0, 0.5]], "relaxed_in": "r²SCAN", "starting_structure": "a calculated one from the Alexandria database"}, "ground_state": {"method": "r²SCAN", "program": "dft", "energy_above_hull_meV_per_atom": 21, "magnetic_order": "antiferromagnetic", "kind_of_order_is_decided_in_this_method": false}, "notes_on_the_results": {"notes": ["At Sc1, a coarser mesh of k-points changes the gradient by 18%.", "At Mg1, Mg2, Mg3 and Ag, a coarser mesh of k-points may change the gradient by up to a quarter, or by 0.04 × 10²¹ V/m² where it is small.", "The remaining notes are on the crystal's structure and ground state.", "The magnetic order is undecided, since the lowest states are too close to rank with confidence. DFT often gives a metal weak moments that the real one lacks, so this one's may not be real."]}, "run_times": {"this_property": ["r²SCAN single point with electric field gradients, 2 runs (20 atoms, spin-polarised): 47 s (196 k-points) and 89 s (450 k-points) on 16 vCPUs (AMD EPYC)."]}}